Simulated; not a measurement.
{"formula": "Sc2WRuC3", "space_group": "Cm", "property": "optical response and colour of a metal", "method": {"name": "r²SCAN", "program": "dft", "known_error": "In our tests on 21 metals, its reflectance near 633 nm missed the measured one by 4 percentage points in the median, but by 19 to 28 in copper, TiN and AuAl₂, and in an earlier test by 38 in VN."}, "notes": ["The spectrum is that of independent particles, without local fields or spin–orbit coupling. The free electrons' damping isn't calculated, but taken as 0.1 eV. The transitions between bands are smeared by 0.1 eV, and their lifetimes, which would smooth peaks and dips, are left out.", "A reflectance is a flat surface's at normal incidence, and the colour is that of its mirror reflection in daylight. They and ε are means over polarisations. The film is free-standing and has that mean ε, and the sunlight is AM1.5G. The sphere is far smaller than the wavelength, and a value for a range is a mean over photon energy.", "The lowest plasmon is taken as the first energy at which ε₁ rises through zero with an ε₂ under 2, or under 5 if that zero is sharp. The strongest peak of energy loss can lie far higher. Over 8 eV ε₁ often grazes zero, so the plasmon can be many eV wide, and another zero could have counted. Its energy hasn't been tested against measurement."], "structure": {"cell": {"a": 10.935, "b": 3.215, "c": 5.457, "beta": 109.97}, "sites": [["Sc", "2a", 0, 0, 0], ["Sc", "2a", 0.2255, 0, 0.6838], ["W", "2a", 0.4585, 0, 0.5055], ["Ru", "2a", 0.7692, 0, 0.1564], ["C", "2a", 0.3711, 0, 0.0957], ["C", "2a", 0.6148, 0, 0.8291], ["C", "2a", 0.8562, 0, 0.5711]], "relaxed_in": "r²SCAN", "starting_structure": "a calculated one from the Open Quantum Materials Database"}, "values": {"unscreened_plasma_energy_of_free_electrons_eV": 2.88, "least_unscreened_plasma_energy_over_polarisations_eV": 2.47, "polarisation_of_plasmon_and_onset": "in the direction in which the crystal conducts best", "lowest_plasmon_eV": 12.78, "interband_onset_eV": null, "reflectance_percent": {"450 nm": 40, "550 nm": 47, "633 nm": 51, "650 nm": 51}, "permittivity_at_633_nm": {"ε1": 1.5, "ε2": 20}, "interband_ε2": {"0.5 eV": 41, "0.75 eV": 37, "1 eV": 33, "1.25 eV": 30, "1.5 eV": 25, "2 eV": 19, "3 eV": 11, "5 eV": 9.7}, "colour_CIELAB": {"L*": 75, "a*": 1, "b*": 8, "C*": 8}, "sunlight_absorbed_by_an_opaque_piece_percent": 48, "daylight_through_a_10_nm_film_percent": 28, "width_of_hyperbolic_range_eV": 0.0, "absorption_of_a_small_sphere_in_water_um2_per_um3": {"400 to 700 nm": 16, "700 to 1350 nm": 5.5}, "mean_interband_ε2_from_800_to_2500_nm": 33}, "ground_state": {"method": "r²SCAN", "program": "dft", "energy_above_hull_meV_per_atom": 18, "magnetic_order": "none"}, "notes_on_the_results": {"notes": ["The free electrons' plasma energy is 2.88 eV (3.1 along b, 3.0 at 36° from a and 2.5 at 17° from c). The plasmon is given for light polarised in the direction in which the crystal conducts best. That polarisation's ε₁ first rises through zero at 0.68 eV, but with an ε₂ of 35 that is too damped to count as a plasmon. The lowest zero that is sharp, or has little loss, is the plasmon at 12.78 eV.", "For light polarised in the direction in which the crystal conducts best, the ε₂ of the transitions between bands is already over 1 at 0.3 eV, the lowest energy that is looked at, so no onset is given. A clear window, in which it stays under 1 just above the plasmon, is looked for only where the plasmon lies under 5 eV.", "At 633 nm, by axis, ε is −2.5 + 22i at 34° from a, 2.6 + 14i at 14° from c and 4.3 + 23i along b. Depending on the polarisation, the reflectance runs from 43 to 58%, a contrast of 14 points by the unrounded values.", "The absorption of a small sphere of it in water has no strong, clear peak between 0.5 and 5 eV, but rises to 44 μm² per μm³ by 5 eV. The sphere's plasmon needs ε₁ near −3.5 and a small ε₂.", "From 3.96 eV to 6.90 eV, ε₁ is negative for one polarisation and positive for another, and that is the widest of several such stretches. But to count as hyperbolic it has to be larger in size than ε₂ in both, and no such range is 0.05 eV wide. Within that stretch it comes nearest at 5.84 eV, where ε is −1.8 + 7.5i at 46° from a and 2.5 + 8.1i at 26° from c."]}, "run_times": {"this_property": ["r²SCAN single point with independent-particle optics (7 atoms, 800 k-points, 400-point k-mesh for the optics, 83 bands, k·p interpolation between the k-points): 1.7 min on 4 vCPUs (AMD EPYC)."]}}